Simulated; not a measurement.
{"formula": "In5S8", "space_group": "F-43m", "property": "optical response and colour of a metal", "method": {"name": "r²SCAN", "program": "dft", "known_error": "In our tests on 21 metals, its reflectance near 633 nm missed the measured one by 4 percentage points in the median, but by 19 to 28 in copper, TiN and AuAl₂, and in an earlier test by 38 in VN."}, "notes": ["The spectrum is that of independent particles, without local fields or spin–orbit coupling. The free electrons' damping isn't calculated, but taken as 0.1 eV. The transitions between bands are smeared by 0.1 eV, and their lifetimes, which would smooth peaks and dips, are left out.", "A reflectance is a flat surface's at normal incidence, and the colour is that of its mirror reflection in daylight. They and ε are means over polarisations. The film is free-standing and has that mean ε, and the sunlight is AM1.5G. The sphere is far smaller than the wavelength, and a value for a range is a mean over photon energy.", "These are the figures of the magnetic order that is given, and can change much with that order. The plasma energy and colour can be far off if the moments are false.", "The lowest plasmon is taken as the first energy at which ε₁ rises through zero with an ε₂ under 2, or under 5 if that zero is sharp. The strongest peak of energy loss can lie far higher."], "caution": "The crystal's structure or ground state is in some doubt; see the notes after the results.", "values": {"unscreened_plasma_energy_of_free_electrons_eV": 1.02, "lowest_plasmon_eV": 0.83, "interband_onset_eV": null, "width_of_clear_window_above_plasmon_eV": 0.0, "reflectance_percent": {"450 nm": 21, "550 nm": 20, "633 nm": 18, "650 nm": 18}, "permittivity_at_633_nm": {"ε1": 6.3, "ε2": 0.47}, "interband_ε2": {"0.5 eV": 7.5, "0.75 eV": 2.5, "1 eV": 1.6, "1.25 eV": 1.2, "1.5 eV": 0.41, "2 eV": 0.57, "3 eV": 1.6, "5 eV": 8.4}, "colour_CIELAB": {"L*": 52, "a*": -1, "b*": -3, "C*": 3}, "sunlight_absorbed_by_an_opaque_piece_percent": 80, "daylight_through_a_10_nm_film_percent": 83, "absorption_of_a_small_sphere_in_water_um2_per_um3": {"400 to 700 nm": 2.7, "700 to 1350 nm": 2.7}, "mean_interband_ε2_from_800_to_2500_nm": 2.2}, "structure": {"cell": {"a": 10.748}, "sites": [["In", "4a", 0, 0, 0], ["In", "16e", 0.3821, 0.3821, 0.3821], ["S", "16e", 0.1341, 0.1341, 0.1341], ["S", "16e", 0.6221, 0.6221, 0.6221]], "relaxed_in": "r²SCAN", "starting_structure": "a calculated one from the Alexandria database"}, "ground_state": {"method": "r²SCAN", "program": "dft", "energy_above_hull_meV_per_atom": 94, "magnetic_order": "ferromagnetic"}, "notes_on_the_results": {"notes": ["With the transitions between bands, the lowest plasmon lies at 0.83 eV, where the mean ε₁ rises through zero and ε₂, with the free electrons' part, is 1.8.", "Up to 8 eV, the mean ε₂ of the transitions between bands has a local peak of 10 at 6.5 eV. It is already over 1 at 0.3 eV, the lowest energy that is looked at, so no onset is given. But it falls under 1 higher up. Counting only energies below 5 eV, it stays there longest from 1.33 eV, and that stretch ends at 2.33 eV. It is over 1 at the plasmon, so no clear window, in which it would stay under 1, opens there.", "Between 0.5 and 5 eV, a small sphere of it in water absorbs with its most prominent peak at 0.73 eV, where its cross-section for each volume is 22 μm² per μm³ and ε is −2.3 + 3.2i. The sphere's plasmon needs ε₁ near −3.5 and a small ε₂.", "The remaining notes are on the crystal's structure and ground state.", "DFT often gives a metal weak moments that the real one lacks, so this one's may not be real."]}, "run_times": {"this_property": ["r²SCAN single point with independent-particle optics (13 atoms, 7×7×7 k-mesh, 87 empty bands, spin-polarised): 17 min on 4 vCPUs (AMD EPYC)."]}}